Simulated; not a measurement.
{"formula": "C2H14F2Fe2N2O10S2", "space_group": "P-1", "property": "electronic permittivity and Born charges", "method": {"name": "HSE06 perturbation theory, with the ions held, on the structure from r²SCAN+U+rVV10 (U = 2.5 eV on Fe), in its magnetic order", "program": "dft", "known_error": "In our tests of HSE06 on 15 magnetic insulators, beside four in which it gave no value or didn't finish, the electronic permittivity was typically 6% from the measured one, and no crystal's mean error was much over 10%, except in two compounds of Eu, whose values were 20 and 51% too high, but no tested crystal was molecular or hydrogen-bonded or was made of layers or chains."}, "notes": ["The indices and the reflectance, at normal incidence, hold well below the gap and above the vibrations, and the polarisability is by Clausius and Mossotti's relation. A single permittivity is a mean over directions, and the single index and the reflectance follow from the mean electronic permittivity. The principal indices are listed lowest first, and the birefringence is their spread.", "Tensors have x along a and y in the plane of a and b, and a Born tensor is that of the atom at its site's listed position, with a row for each direction of the field. An element's sites are numbered in the structure's order.", "The structure's stability wasn't tested in HSE06.", "The remaining notes are on the crystal's structure and ground state.", "In our tests on oxides, the gap in r²SCAN with a U missed measured ones by 0.5 eV on average, and was about as often too wide as too narrow.", "r²SCAN+U+rVV10 can choose the wrong magnetic order, or give one to a crystal that really has none."], "structure": {"cell": {"a": 4.958, "b": 7.272, "c": 9.082, "alpha": 72.37, "beta": 85.72, "gamma": 72.39}, "sites": [["N", "2i", 0.0864, 0.219, 0.5484], ["H", "2i", 0.07, 0.7882, 0.5175], ["H", "2i", 0.1106, 0.1062, 0.652], ["H", "2i", 0.1922, 0.5613, 0.3651], ["H", "2i", 0.1673, 0.4176, 0.6538], ["H", "2i", 0.277, 0.194, 0.4919], ["H", "2i", 0.4602, 0.9494, 0.1695], ["H", "2i", 0.4708, 0.7414, 0.1533], ["Fe", "1a", 0, 0, 0], ["Fe", "1c", 0, 0.5, 0], ["C", "2i", 0.0091, 0.4187, 0.5762], ["O", "2i", 0.2874, 0.9033, 0.8256], ["O", "2i", 0.2483, 0.3133, 0.2056], ["O", "2i", 0.3548, 0.5477, 0.8524], ["O", "2i", 0.343, 0.8613, 0.1746], ["O", "2i", 0.3887, 0.7834, 0.6014], ["S", "2i", 0.4456, 0.7267, 0.77], ["F", "2i", 0.0856, 0.2577, 0.9263]], "relaxed_in": "r²SCAN+U+rVV10 (U = 2.5 eV on Fe)", "starting_structure": "a measured one from the Crystallography Open Database"}, "values": {"electronic_permittivity": 2.44, "refractive_index": 1.56, "principal_refractive_indices": [1.551, 1.56, 1.579], "birefringence": 0.028, "reflectance_below_the_gap": 0.048, "electronic_polarisability_Å3_per_formula_unit": 23.1, "electronic_permittivity_tensor": [[2.43, 0, 0], [0, 2.49, -0.01], [0, -0.01, 2.41]], "born_charges_e": [{"site": "N", "mean": -0.66, "tensor": [[-0.67, 0.03, -0.06], [0.01, -0.64, 0.13], [0, 0.06, -0.67]]}, {"site": "H1", "mean": 0.54, "tensor": [[0.89, 0.14, 0.34], [0.17, 0.23, 0.08], [0.47, 0.06, 0.51]]}, {"site": "H2", "mean": 0.51, "tensor": [[0.29, -0.1, 0.09], [-0.12, 0.52, -0.45], [0.07, -0.31, 0.73]]}, {"site": "H3", "mean": 0.06, "tensor": [[0.02, -0.01, 0.02], [0.03, 0.08, 0.01], [0.05, 0.03, 0.09]]}, {"site": "H4", "mean": 0.08, "tensor": [[0.06, 0, -0.02], [-0.02, 0.05, 0.02], [-0.05, 0.03, 0.12]]}, {"site": "H5", "mean": 0.5, "tensor": [[0.73, -0.12, -0.32], [-0.17, 0.26, 0.04], [-0.44, 0.01, 0.53]]}, {"site": "H6", "mean": 0.55, "tensor": [[0.65, 0.3, 0.04], [0.35, 0.66, 0.03], [0.06, 0.05, 0.35]]}, {"site": "H7", "mean": 0.54, "tensor": [[0.4, -0.03, -0.02], [-0.05, 0.82, 0.02], [-0.02, -0.04, 0.4]]}, {"site": "Fe1", "mean": 2.31, "tensor": [[2.19, 0.08, -0.13], [0.07, 2.64, 0.02], [-0.12, 0, 2.1]]}, {"site": "Fe2", "mean": 2.39, "tensor": [[2.38, -0.08, 0.24], [0.13, 2.49, -0.04], [-0.11, 0, 2.3]]}, {"site": "C", "mean": 0.32, "tensor": [[0.17, 0.02, -0.01], [0.02, 0.61, 0.07], [-0.02, 0.03, 0.18]]}, {"site": "O1", "mean": -1.67, "tensor": [[-1.19, 0.27, 0.19], [0.34, -2.48, -0.4], [0.11, -0.36, -1.33]]}, {"site": "O2", "mean": -1.47, "tensor": [[-2.15, 0.27, -0.41], [0.33, -1.04, 0.08], [-0.37, 0.1, -1.22]]}, {"site": "O3", "mean": -1.52, "tensor": [[-1.57, -0.53, 0.57], [-0.49, -1.67, 0.43], [0.47, 0.41, -1.31]]}, {"site": "O4", "mean": -1.0, "tensor": [[-1.01, -0.09, -0.2], [-0.12, -1.07, 0.05], [-0.19, 0.09, -0.93]]}, {"site": "O5", "mean": -1.59, "tensor": [[-1.46, 0, -0.16], [0.04, -1.02, -0.17], [-0.27, -0.06, -2.28]]}, {"site": "S", "mean": 3.64, "tensor": [[3.53, 0.12, -0.15], [-0.17, 3.84, 0.1], [0.13, -0.09, 3.55]]}, {"site": "F", "mean": -1.19, "tensor": [[-0.96, -0.28, 0.05], [-0.27, -1.71, -0.02], [0.1, -0.01, -0.89]]}]}, "ground_state": {"method": "r²SCAN+U+rVV10", "program": "dft", "energy_above_hull_meV_per_atom": 53, "magnetic_order": "ferrimagnetic"}, "notes_on_the_results": {"notes": ["Light that passes straight through the layers has indices of 1.560 and 1.578, which differ by 0.018.", "The remaining notes are on the crystal's structure and ground state.", "Its opposed Fe moments are equal, as in an antiferromagnet, and it counts as ferrimagnetic only because no symmetry relates their sites."]}, "run_times": {"this_property": ["HSE06 single point (34 atoms, 12 k-points, spin-polarised): 3.0 min on 16 vCPUs (AMD EPYC).", "HSE06 DFPT permittivity and Born charges with their ground state (34 atoms, 12 k-points, further k-points of its own for the field's response, spin-polarised): 6.7 min on 32 vCPUs (Intel Xeon).", "Together these used 4.3 vCPU-hours."]}}